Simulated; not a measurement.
{"formula": "SrCuInTe3", "space_group": "P2_1/m", "property": "electric field gradients and quadrupole couplings", "method": {"name": "r²SCAN+rVV10", "program": "dft", "known_error": "In our tests on 74 crystals, 83 quadrupole couplings of various elements lay typically 10% from the measured ones, and within 25% four times in five, though small ones can be far off."}, "notes": ["The gradients are for atoms at rest. Vzz is the tensor's principal value of largest size. A coupling is the size of eQVzz/h, for the isotope's tabulated quadrupole moment Q (Stone, IAEA, INDC(NDS)-0833, 2021). A site's number counts its element's sites in the structure's order.", "Spin–orbit coupling is left out, which can move the gradients at and beside In and Te. In our tests it moved some heavy elements' by next to nothing, and Bi's in Bi₂Se₃ by over half.", "The remaining notes are on the crystal's structure and ground state.", "r²SCAN+rVV10 puts Cu's and Ag's filled d levels too high, so such a compound's gap is typically 0.6 to 1.1 eV too narrow, and can close."], "caution": "Some of these results are doubtful; see the notes after them.", "values": {"sites": {"Sr": {"Vzz_1e21_V_per_m2": 1.4, "asymmetry": 0.08, "isotope": "87Sr", "quadrupole_coupling_size_MHz": 10.3, "highest_NQR_line_MHz": 1.71}, "Cu": {"Vzz_1e21_V_per_m2": -1.53, "asymmetry": 0.82, "Vzz_axis": "along b", "isotope": "63Cu", "quadrupole_coupling_size_MHz": 8.14, "highest_NQR_line_MHz": 4.5}, "In": {"Vzz_1e21_V_per_m2": -7.58, "asymmetry": 0.13, "isotope": "115In", "quadrupole_coupling_size_MHz": 141, "highest_NQR_line_MHz": 23.5}, "Te1": {"Vzz_1e21_V_per_m2": -6.06, "asymmetry": 0.17}, "Te2": {"Vzz_1e21_V_per_m2": 13.1, "asymmetry": 0.04}, "Te3": {"Vzz_1e21_V_per_m2": 16.9, "asymmetry": 0.0}}}, "structure": {"cell": {"a": 9.073, "b": 4.325, "c": 9.345, "beta": 103.49}, "sites": [["Sr", "2e", 0.1765, 0.25, 0.246], ["Cu", "2e", 0.061, 0.25, 0.5655], ["In", "2e", 0.6655, 0.25, 0.1501], ["Te", "2e", 0.1081, 0.25, 0.8617], ["Te", "2e", 0.566, 0.25, 0.8345], ["Te", "2e", 0.7698, 0.25, 0.4692]], "relaxed_in": "r²SCAN+rVV10", "starting_structure": "a calculated one from the Open Quantum Materials Database"}, "ground_state": {"method": "r²SCAN+rVV10", "program": "dft", "energy_above_hull_meV_per_atom": 84, "magnetic_order": "none"}, "notes_on_the_results": {"notes": ["By Löwdin's projections, Cu's d orbitals hold 9.82 electrons, and dxy + dx²−y² − (dxz + dyz)/2 − dz² is −0.02, with z along the axis of Vzz. These counts move charge from anions to cations, so they compare only between sites with like neighbours, and to about 0.03 electron. A positive imbalance makes Vzz more positive, but uneven p orbitals, which aren't counted, often outweigh it.", "Where the asymmetry is near 1, Vzz's sign and axis say little."]}, "run_times": {"this_property": ["r²SCAN+rVV10 single point with electric field gradients (12 atoms, 100 k-points): 15 s on 16 vCPUs (AMD EPYC).", "r²SCAN+rVV10 single point (12 atoms, 100 k-points): 19 s on 16 vCPUs (AMD EPYC).", "Together these used 9.1 vCPU-minutes."]}}